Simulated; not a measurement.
{"formula": "KCuZrS3", "space_group": "Cmcm", "property": "point defect", "of": {"defect": "Ho on Cu's site"}, "method": {"name": "r²SCAN supercell at one k-point, searched from several starting structures in PBEsol, corrected for its size, and set against HSE06's band edges, with the 4f electrons of Ho held in the core, as many as Ho³⁺ has", "program": "VASP 6.6.1, with our DFT code for the band edges and the permittivity, and pydefect 0.10.1 for the correction", "known_error": "This sort of defect wasn't checked systematically, but donors' levels deeper than 0.1 eV were 0.4 eV from measured ones on average, and anion vacancies' 0.6 eV; any level at which the 4f shell of Ho gains or loses an electron is missing, and so is any charge that needs one; formation energies were 0.5 eV off for Schottky and Frenkel pairs, nearly all in halides, and a like calculation of neutral oxygen vacancies was 0.8 eV off."}, "notes": ["Charges from +2 to 0 were calculated, in a supercell of 60 atoms whose images lie 9.8 Å apart. There, at one mean-value k-point, away from Γ, VASP relaxed ten defect structures with PBEsol, and then, with r²SCAN, the best at each charge that the defect held. A relaxation stops, often at its first step in the second functional, once it is predicted to gain under 4 meV more in the first or 8 meV in the second, and that gain is counted. One that runs out of steps may have up to 50 meV left. The size correction (after Kumagai and Oba) uses a static permittivity of 7 to 56 by axis.", "The 4f electrons of Ho are held in the core, so any band edge, level or trapping that they would bring is left out.", "Only the nearest neighbours are listed, so longer bonds may be left out.", "The remaining notes are on the crystal's structure and ground state.", "r²SCAN puts Cu's and Ag's filled d levels too high, so such a compound's gap is typically 0.6 to 1.1 eV too narrow, and can close."], "caution": "Some of these results are doubtful; see the notes after them.", "values": {"host_band_gap_eV": 1.49, "stable_charges": [2, 1], "further_charges_may_be_stable": true, "transition_levels": [{"charges": "+2/+1", "above_valence_band_eV": null, "below_conduction_band_eV": null}], "formation_energy_with_fermi_level_at_valence_band_top_eV": {"+2": 0.64, "+1": null}, "formation_energy_with_fermi_level_in_mid_gap_eV": 2.13, "growth_for_these_energies": {"favours_the_defect": "most", "chemical_potentials_from_elements_at_0_K_eV": {"Ho": -3.86, "Cu": 0.0}, "in_equilibrium_with": ["elemental Cu", "solid KHoS₂ from the Materials Project", "solid KZr₂S₄ (structure by analogy)"]}, "unpaired_electrons_outside_4f_shells": {"+2": 0, "+1": 1}}, "structure": {"cell": {"a": 3.753, "b": 14.108, "c": 9.807}, "sites": [["K", "4c", 0, 0.2557, 0.25], ["Cu", "4c", 0, 0.5342, 0.25], ["Zr", "4a", 0, 0, 0], ["S", "4c", 0, 0.9368, 0.25], ["S", "8f", 0, 0.379, 0.5544]], "relaxed_in": "r²SCAN", "starting_structure": "a calculated one from the Materials Project"}, "ground_state": {"method": "r²SCAN", "program": "our DFT code", "energy_above_hull_meV_per_atom": 0, "magnetic_order": "none"}, "notes_on_the_results": {"notes": ["Aligned by the mean electrostatic potential, HSE06's valence-band top lies 0.52 eV below r²SCAN's, and its conduction-band bottom 0.11 eV above r²SCAN's, whose gap is 0.86 eV with the supercell's settings. Unless it is said below, a deep level stays put while those edges move, so its depth changes by that edge's shift.", "It isn't known whether the defect can turn negative.", "At a charge of +2, it has 4 S at 2.48 to 2.50 Å, where Cu had 4 S at 2.28 to 2.33 Å. At a charge of +1 the defect has the localised electron. 28% of its orbital is on one Zr, with 47% in all on three more Zr, up to 7.2 Å away. The first Zr's 6 bonds to S, of 2.58 to 2.61 Å, change by between −0.01 and +0.05 Å.", "The following capture's numbers are only for information, and aren't settled, since the energy of one of its two charges isn't. At a charge of +1 the defect can capture a hole from the valence-band top, which frees 1.12 eV. The atoms then move, by 1.7 amu^½ Å in mass-weighted distance, and give 0.24 eV to phonons, so the emission peaks at 0.88 eV. Of that relaxation, 0.15 eV is the correction for the cell's size, mostly for the ions' polarisation beyond it. The motion and its forces are only those within the cell. By the forces that set off that motion, the phonons' mean energy is 28 meV, and so the Huang–Rhys factor is 8.6. That makes the band 0.19 eV wide at half its height in the cold, and 0.27 eV at 300 K. The two states' parabolas cross 0.81 eV up, which is the classical barrier to capture without light. Any error in HSE06's gap passes into these energies.", "At a charge of +1 the electron is loosely trapped. In our tests such ones came out up to 1.1 eV deeper than in HSE06, so that charge's energy and levels aren't settled. Whether a charge more negative than +1 is stable isn't known, since that turns on an energy that this method can't give.", "These numbers aren't settled, and are only for information. With the Fermi level at the valence-band top, the formation energy came out at 1.76 eV at a charge of +1 and 3.23 eV or less at 0. A bound isn't a run's energy, but that of the next charge with a weakly bound carrier added. A localised carrier's energy is from an orbital of the distorted cell without it, and moves with its band edge from r²SCAN to HSE06. Counted from the valence-band top, the runs put the level (+2/+1) at 1.12 eV."]}, "run_times": {"this_property": ["Our DFT code, r²SCAN single point (12 atoms, 48 k-points): 14 s on 4 vCPUs (Intel Xeon Platinum 8375C).", "Our DFT code, HSE06 single point with band energies (12 atoms, 81 k-points, bands at 2 k-points): 2.0 min on 16 vCPUs (Intel Xeon).", "Our DFT code, r²SCAN single point with band energies (12 atoms, 80 k-points, bands at 4 k-points): 18 s on 4 vCPUs (Intel Xeon).", "Our DFT code, r²SCAN DFPT Γ-point phonons, permittivity and Born charges with their ground state (12 atoms, 120 k-points, 675-point k-mesh for the density and further k-points of its own for the field's response): 2.8 min on 16 vCPUs (AMD EPYC).", "pydefect, finite-size charge corrections, 9 runs: 2 to 7 s each on 4 vCPUs, summing to 33 s.", "Its runs, timed or not, include those on the perfect crystal, and any on an element, but not those behind its hull of competing phases."]}}